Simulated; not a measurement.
{"formula": "C5H3ClCuNS", "space_group": "P2_1/c", "property": "effective masses", "method": {"name": "r²SCAN+rVV10 without spin–orbit coupling or phonons, as the bare bands' conductivity masses, averaged over each edge's carriers at 300 K", "program": "The DFT code and BoltzTraP2 26.3.1"}, "notes": ["The layers lie in the bc plane.", "A carrier's mass is the harmonic mean over directions.", "The distance to the next band is the least at one k-point, among the states within 0.1 eV of the edge.", "Values are capped at 50 mₑ. A heavier mass is only rough, and the interpolation's noise can make it far too light.", "Coordinates of k are in the reciprocal axes of the conventional cell.", "The remaining notes are on the crystal's structure and ground state.", "r²SCAN+rVV10 puts Cu's and Ag's filled d levels too high, so such a compound's gap is typically 0.6 to 1.1 eV too narrow, and can close."], "caution": "Some of these results are doubtful; see the notes after them.", "structure": {"cell": {"a": 13.53, "b": 5.855, "c": 7.227, "beta": 98.77}, "sites": [["Cu", "4e", 0.0241, 0.1957, 0.0789], ["C", "4e", 0.167, 0.6451, 0.7302], ["C", "4e", 0.2385, 0.2098, 0.1889], ["C", "4e", 0.2567, 0.7192, 0.8364], ["C", "4e", 0.3296, 0.1399, 0.2854], ["C", "4e", 0.3392, 0.5777, 0.8643], ["N", "4e", 0.158, 0.0722, 0.1641], ["H", "4e", 0.2277, 0.1199, 0.6308], ["H", "4e", 0.261, 0.6102, 0.3945], ["H", "4e", 0.4092, 0.634, 0.9442], ["S", "4e", 0.0658, 0.6677, 0.1784], ["Cl", "4e", 0.4297, 0.1718, 0.8126]], "relaxed_in": "r²SCAN+rVV10", "starting_structure": "a measured one from the Crystallography Open Database"}, "values": {"electron_mass_mₑ": 3.7, "electron_masses_by_direction_mₑ": {"at 13° from a": 2.7, "along b": 2.9, "at 13° from the normal to the ab plane": 13}, "electron_mass_within_layers_mₑ": 4.2, "electron_density_of_states_mass_mₑ": 7.9, "effective_density_of_conduction_states_at_300_K_per_cm3": 5.6e+20, "conduction_bottom_at": "near k = (0, 0.25, 0)", "distance_to_the_next_conduction_band_eV": 0.0, "hole_mass_mₑ": 6.1, "hole_masses_by_direction_mₑ": {"along c": 2.7, "along b": 8.5, "normal to the bc plane": "over 50"}, "hole_mass_within_layers_mₑ": 4.1, "hole_density_of_states_mass_mₑ": 7.0, "effective_density_of_valence_states_at_300_K_per_cm3": 4.7e+20, "valence_top_at": "zone-boundary point k = (0.5, 0, 0)", "distance_to_the_next_valence_band_eV": 0.07}, "ground_state": {"method": "r²SCAN+rVV10", "program": "dft", "energy_above_hull_meV_per_atom": 314, "magnetic_order": "none"}, "notes_on_the_results": {"notes": ["Holes, whose edge lies at the zone-boundary point k = (0.5, 0, 0): 2.71 mₑ along c, 8.49 along b and 600 normal to the bc plane, with a harmonic mean of 6.14. Within the layers the mass runs from 2.71 mₑ along c to 8.49 along b, with a harmonic mean of 4.11. Their density-of-states mass, with all bands and valleys, is 7.02 mₑ. At the edge's own wavevector, the next band lies 0.27 eV lower. Among the states within 0.1 eV of the edge, that vertical distance falls to about 0.07 eV.", "The remaining notes are on the crystal's structure and ground state.", "Its volume ends 6% smaller than in the measured structure from which it began. The calculation leaves out thermal and zero-point expansion."], "on_the_method": {"known_error": "We have no test on bands as narrow as its electrons' and holes', whose masses depend strongly on the functional, and whose real carriers often hop as small polarons."}}, "run_times": {"this_property": ["r²SCAN+rVV10 single point with band energies, 6 runs (48 atoms, 18 k-points): from 7 s (bands at 1 k-point) to 89 s (bands at 320 k-points) on 16 vCPUs (AMD EPYC), summing to 5.7 min.", "BoltzTraP2, band interpolation and Boltzmann transport (48 atoms, 8 bands, 505 irreducible k-points): 4 s on 4 vCPUs (AMD EPYC).", "Together these used 92 vCPU-minutes."]}}